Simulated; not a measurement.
{"formula": "BaMg2Bi2", "space_group": "P-3m1", "property": "point defect", "of": {"defect": "Ba vacancy"}, "method": {"name": "r²SCAN+rVV10 supercell at one k-point, searched from several starting structures in PBEsol, corrected for its size, and set against HSE06's band edges", "program": "VASP 6.6.1, with our DFT code for the band edges and the permittivity, and pydefect 0.10.1 for the correction", "known_error": "This sort of defect wasn't checked systematically, but donors' levels deeper than 0.1 eV were 0.4 eV from measured ones on average, and anion vacancies' 0.6 eV; formation energies were 0.5 eV off for Schottky and Frenkel pairs, nearly all in halides, and a like calculation of neutral oxygen vacancies was 0.8 eV off."}, "notes": ["Charges from +2 to −2 were calculated, in a supercell of 50 atoms whose images lie 11.8 Å apart. There, at one mean-value k-point, away from Γ, VASP relaxed 16 defect structures with PBEsol, and then, with r²SCAN+rVV10, the best at each charge that the defect held. A relaxation stops, often at its first step in the second functional, once it is predicted to gain under 4 meV more in the first or 8 meV in the second, and that gain is counted. One that runs out of steps may have up to 50 meV left. The size correction (after Kumagai and Oba) uses a static permittivity of 15.5 to 17.2 by axis.", "At a charge of 0 or above, the vacancy's holes can bond the anions around it in many ways. So further starting structures brought those anions together, or moved one towards the empty site. The most promising new structures, if any, were also relaxed in r²SCAN+rVV10, and count where it finds them clearly lower. A still lower one isn't ruled out.", "Only the nearest neighbours are listed, so longer bonds may be left out.", "The remaining notes are on the crystal's structure and ground state.", "The ground state's two gaps alone don't show whether spin–orbit coupling has inverted the bands.", "Without spin–orbit coupling, the gap in r²SCAN+rVV10 of a compound of Pb, Bi or Po can be far wider than the real one, as it is in PbTe and Bi₂Te₃.", "With spin–orbit coupling a gap in r²SCAN+rVV10 is usually too narrow, unless the bands are inverted, so it needn't be nearer the real one than the gap without."], "caution": "Some of these results are doubtful; see the notes after them.", "values": {"host_band_gap_eV": 1.12, "stable_charges": [0, -1, -2], "transition_levels": [{"charges": "0/-1", "above_valence_band_eV": 0.02, "below_conduction_band_eV": 1.1, "kind": "shallow acceptor"}, {"charges": "-1/-2", "above_valence_band_eV": 0.07, "below_conduction_band_eV": 1.05, "kind": "shallow acceptor"}], "formation_energy_with_fermi_level_at_valence_band_top_eV": {"+2": 2.44, "0": 1.72, "-1": 1.74, "-2": 1.81}, "formation_energy_with_fermi_level_in_mid_gap_eV": 0.69, "growth_for_these_energies": {"favours_the_defect": "most", "chemical_potentials_from_elements_at_0_K_eV": {"Ba": -2.93}, "in_equilibrium_with": ["elemental Bi", "solid Mg₃Bi₂ from the Materials Project"]}, "opposite_growth": {"chemical_potentials_from_elements_at_0_K_eV": {"Ba": -1.16}, "in_equilibrium_with": ["elemental Mg", "solid Ba₂MgBi₂ (structure by analogy)"], "adds_to_formation_energy_eV": 1.76}}, "structure": {"cell": {"a": 4.864, "c": 8.247}, "sites": [["Ba", "1a", 0, 0, 0], ["Mg", "2d", "1/3", "2/3", 0.3778], ["Bi", "2d", "1/3", "2/3", 0.7357]], "relaxed_in": "r²SCAN+rVV10", "starting_structure": "a measured one from the Crystallography Open Database"}, "ground_state": {"method": "r²SCAN+rVV10", "program": "our DFT code", "energy_above_hull_meV_per_atom": 0, "magnetic_order": "none"}, "notes_on_the_results": {"notes": ["Aligned by the mean electrostatic potential, HSE06's valence-band top lies 0.15 eV below r²SCAN+rVV10's, and its conduction-band bottom level with r²SCAN+rVV10's, whose gap is 0.97 eV with the supercell's settings. These values leave out spin–orbit coupling, which narrows the ground state's gap by 0.59 eV. Unless it is said below, a deep level stays put while those edges move, so its depth changes by that edge's shift.", "The level (0/−1) is shallow: no deeper state of its hole was found by a search that began in PBEsol, and a hydrogen-like model with a calculated band mass of 0.33 free-electron masses binds it by roughly 0.018 eV. The level (−1/−2) is shallow: no deeper state of its hole was found by a search that began in PBEsol, and a hydrogen-like model with a calculated band mass of 0.33 free-electron masses binds it by roughly 0.071 eV. No positive state was found to be stable in the gap (though the crossing (+2/−2) lies only 0.16 eV inside the valence band).", "At a charge of −2, its 6 nearest Bi (at first 3.56 Å away) move about 0.05 Å inwards, and its 6 nearest Mg (at first 4.19 Å away) move about 0.05 Å inwards.", "At a charge of +2 it or the atoms near it can rearrange, but the best such structure that was found misses being stable by 0.72 eV where it comes nearest: one Bi atom nearby moves 2.8 Å, into the empty site, and then has 3 Bi at 3.18 to 3.80 Å and 2 Mg at 3.44 to 3.52 Å.", "With the Fermi level at the valence-band top, the formation energy is 2.85 eV at a charge of +1. By these runs that charge is never stable, and in a larger cell the defect may not keep it.", "With the Fermi level less than 0.22 eV below the conduction-band bottom its energy is below zero, so it would form until it had pushed the Fermi level back."]}, "run_times": {"this_property": ["Our DFT code, r²SCAN single point, 2 runs (5 atoms): 4 s (75 k-points) and 6 s (288 k-points) on 4 vCPUs (AMD EPYC).", "Our DFT code, r²SCAN single point with band energies, 4 runs (5 atoms): from 5 s (75 k-points, bands at 12 k-points) to 8 s (75 k-points, bands at 68 k-points) on 4 vCPUs (AMD EPYC), summing to 26 s.", "Our DFT code, HSE06 single point with band energies (5 atoms, 144 k-points, bands at 2 k-points): 38 s on 16 vCPUs (AMD EPYC).", "Our DFT code, r²SCAN DFPT Γ-point phonons, permittivity and Born charges with their ground state (5 atoms, 196 k-points, 847-point k-mesh for the density and further k-points of its own for the field's response): 57 s on 16 vCPUs (AMD EPYC).", "pydefect, finite-size charge corrections, 15 runs: 2 to 3 s each on 4 vCPUs, summing to 33 s.", "Its runs, timed or not, include those on the perfect crystal, and any on an element, but not those behind its hull of competing phases."]}}